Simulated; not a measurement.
{"formula": "Mn3N2", "space_group": "I4/mmm", "property": "lattice thermal conductivity", "of": {"temperature_K": 600}, "method": {"name": "the phonons' Boltzmann equation with three-phonon, four-phonon and isotope scattering but none by electrons or spins, and wave-like tunnelling between branches, on forces from r²SCAN", "program": "The DFT code, phono3py 4.13 and FourPhonon 1.3, with our own scripts for the force constants", "known_error": "In our test on six metals, against the lattice's part in published calculations that have the electrons' scattering, three came within 15% and three were about 2 to 4 times too high, and four carbides and nitrides that we checked for their high values were 4 to 9 times too high."}, "notes": ["The conductivity is a mean over directions, for the perfect lattice as it is at 0 K, whether or not that survives to this temperature.", "The force constants were fitted to the forces in 62 randomly displaced supercells, without the long-range forces of Born charges, which need a gap.", "The forces are those of the antiferromagnetic state that was calculated, at 0 K. Heat that the spins carry is left out, and so is their scattering of phonons. That scattering would lower the lattice's part, above all where the spins are disordered.", "In r²SCAN the crystal has no gap, or one of under 0.1 eV. Heat that electrons carry, which is most of a good metal's, is left out, and so is their scattering of phonons. In our test, InAs, InSb and black phosphorus, whose calculated gaps are under 0.1 eV, came within 13% of their measured conductivities. Cu, TiC and θ-TaN came within 15% of the lattice's part in published calculations that have that scattering, but W was 4 times as high. Al was about 2 to 3.5 times as high as published even without it. TiN, HfN, TaC and NbC, which were checked for their high values, were 4 to 9 times as high as published lattice parts.", "The strongest bonds set the cubic forces' share, which says little of a loosely held atom.", "The carriers' medians are weighted by the heat that each mode carries, and that of the free path needn't be the product of the other two. These medians follow whichever modes still carry the heat, so more scattering can raise them.", "Branches are counted from the lowest at each wavevector.", "The phonons' mesh has 2,890 wavevectors, and a listed mode's share of the heat is that of all its equivalent wavevectors together. The modes nearest Γ also stand for the longer waves that the mesh misses, so their shares, and those of the lowest frequencies, depend on the mesh. The four-phonon rates are sampled at random, so the lifetime and share of a mode that is scattered mostly that way can be far off.", "Tunnelling between branches is in the conductivity, and is left out of the shares of the heat and of the medians. Tunnelling isn't calculated again for any figure in grains, with one isotope or without four-phonon scattering.", "The grains' walls are taken to scatter every phonon.", "The heat capacity and the diffusivity too are the vibrations' alone.", "The supercells' electrons are smeared by 0.2 eV, which weakens any anomaly that comes from the Fermi surface.", "Wavevectors q are in the reciprocal axes of the conventional cell.", "The remaining notes are on the crystal's structure and ground state.", "r²SCAN can give a metal moments that are too large, or that the real one lacks, and can choose the wrong order.", "r²SCAN's large moments on Mn made several metals' volumes over 5% too large in our tests."], "values": {"conductivity_W_per_m_K": 8.8, "conductivity_by_axis_W_per_m_K": {"a": 9.2, "b": 9.2, "c": 8.1}, "isotopically_pure_conductivity_W_per_m_K": 8.8, "conductivity_in_100_nm_grains_W_per_m_K": 7.2, "lattice_thermal_diffusivity_mm2_per_s": 2.4, "isochoric_heat_capacity_MJ_per_m3_K": 3.7, "heat_carriers": {"median_free_path_nm": 9.0, "median_speed_km_per_s": 3.1, "median_lifetime_ps": 3.7, "percent_of_heat_capacity_that_carries_half_the_heat": 4.7}, "frequency_below_which_heat_is_carried_cm-1": {"50%": 133, "90%": 279}, "percent_of_heat_by_frequency_cm-1": {"0 to 50": 13, "50 to 100": 21, "100 to 150": 26, "150 to 200": 19, "200 to 250": 8, "250 to 300": 5, "300 to 350": 1, "350 to 400": 4, "over 400": 4}, "percent_of_heat_by_branch": {"1": 17, "2": 19, "3": 28, "4": 8, "5": 6, "6": 3, "7 to 15": 19}, "modes_that_carry_the_most_heat": [{"branch": 3, "at": "q = (1/17, 0, 1/5)", "equivalent_wavevectors": 8, "frequency_cm-1": 56, "speed_km_per_s": 6.3, "lifetime_ps": 21, "percent_of_heat": 3.5}, {"branch": 1, "at": "q = (1/17, 0, 0)", "equivalent_wavevectors": 4, "frequency_cm-1": 23, "speed_km_per_s": 3.5, "lifetime_ps": 72, "percent_of_heat": 2.2}, {"branch": 3, "at": "q = (1/17, 0, 0)", "equivalent_wavevectors": 4, "frequency_cm-1": 45, "speed_km_per_s": 6.4, "lifetime_ps": 14, "percent_of_heat": 1.6}, {"branch": 3, "at": "q = (1/17, 0, 2/5)", "equivalent_wavevectors": 8, "frequency_cm-1": 88, "speed_km_per_s": 6.6, "lifetime_ps": 11, "percent_of_heat": 1.5}, {"branch": 3, "at": "q = (0, 0, 1/5)", "equivalent_wavevectors": 2, "frequency_cm-1": 42, "speed_km_per_s": 7.5, "lifetime_ps": 22, "percent_of_heat": 1.2}, {"branch": 2, "at": "q = (0, 0, 1/5)", "equivalent_wavevectors": 2, "frequency_cm-1": 19, "speed_km_per_s": 3.4, "lifetime_ps": 96, "percent_of_heat": 1.1}, {"branch": 1, "at": "q = (0, 0, 1/5)", "equivalent_wavevectors": 2, "frequency_cm-1": 19, "speed_km_per_s": 3.4, "lifetime_ps": 96, "percent_of_heat": 1.1}, {"branch": 2, "at": "q = (1/17, 1/17, 1/5)", "equivalent_wavevectors": 8, "frequency_cm-1": 45, "speed_km_per_s": 4.0, "lifetime_ps": 18, "percent_of_heat": 1.1}], "heat_capacity_weighted_anharmonic_linewidth_percent_of_frequency": 2.8, "cubic_forces_at_classical_thermal_displacements_percent_of_harmonic": 24, "four_phonon_percent_of_heat_carrying_phonons_scattering": 21, "tunnelling_percent_of_conductivity": 2}, "structure": {"cell": {"a": 2.962, "c": 12.055}, "sites": [["Mn", "2a", 0, 0, 0], ["Mn", "4e", 0, 0, 0.3335], ["N", "4e", 0, 0, 0.1603]], "relaxed_in": "r²SCAN", "starting_structure": "a calculated one from the Materials Project"}, "ground_state": {"method": "r²SCAN", "program": "dft", "energy_above_hull_meV_per_atom": 0, "magnetic_order": "antiferromagnetic"}, "notes_on_the_results": {"notes": ["The conductivity would be 34% higher without four-phonon scattering, and 4% lower in the relaxation-time approximation.", "Our own correction for the longest sound waves, which phono3py's mesh samples poorly, gives 6% of the conductivity.", "A separate calculation of its harmonic spectrum, by frozen waves, found no imaginary mode at its own wavevectors."]}, "run_times": {"this_property": ["Drawing of randomly displaced supercells: 1 s on 4 vCPUs (AMD EPYC).", "r²SCAN single point, 66 runs (spin-polarised): from 26 s (30 atoms, 48 k-points) to 2.5 min (50 atoms, 108 k-points) on 16 vCPUs, summing to 59 min.", "phono3py and FourPhonon, phonon Boltzmann transport with three-phonon scattering and randomly sampled four-phonon processes, after a fit of force constants to given forces (5 atoms, 2,890 three-phonon q-points): 3.0 min on 16 vCPUs (AMD EPYC).", "Together these used 17 vCPU-hours."]}}